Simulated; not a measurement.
{"defect": "a vacancy of O", "passivant": "2 H", "place": "0.1 Å into the amorphous Al₂O₃ from interface 1, amorphous ZrO₂ under amorphous Al₂O₃", "stack": "amorphous ZrO₂ on amorphous Al₂O₃", "series": ["the passivants of one O vacancy (at O247, a vacancy of O) in a stack of amorphous ZrO₂ on amorphous Al₂O₃, by the passivant"], "model": "The clean cell has 250 atoms and is 11.0 × 11.0 Å in the plane. It repeats 12 Å of amorphous ZrO₂ and 11 Å of amorphous Al₂O₃, with no vacuum. The periodic stack has 12 Å of amorphous ZrO₂ and 11 Å of amorphous Al₂O₃, with two abrupt interfaces and no hydrogen. Both glasses were melted and quenched together, with walls to keep their cations from mixing, on the learned potential NEP89, and then annealed on the learned potential PET-MAD, while a restraint kept the layers from polarising along the normal. This one was chosen from 8 that r²SCAN relaxed, by their energies, gaps, built-in fields and odd coordinations. It was made with Hf, of which Zr then replaced all. r²SCAN aged it by keeping whichever of 294 local disturbances lowered it, and relaxed its atoms and its period at a fixed area. The glass rearranged a little on that replacement, with atoms moving by up to 1.3 Å. It is one model of many possible local structures.", "method": "Plane-wave PAW DFT in our DFT code, with waves that fade out about a cutoff of 510 eV and end at 561, the one k-point (¼, ¼, ¼) and 0.01 eV of Gaussian smearing. The meta-GGA r²SCAN and the screened hybrid HSE06 each relaxed all the atoms, at a fixed lattice. The learned potential PET-MAD, which knows no charge, relaxed 50 starts of the bare defect and 58 with the passivant, and proposed their forms. Rough neutral single points, and then the relaxed states' orbitals, suggested which charges could be stable with the Fermi level between about -0.2 and 5.4 eV on HSE06's scale below. No charge past ±4 was tried, nor past ±2 in a cell that differs from the clean one only by an O atom or an added H. r²SCAN relaxed the likeliest forms, and any that were built by rule, with the charge +2, +1, 0 or −1 when bare and +4, +3, +2, +1, 0 or −1 with the passivant. In each charge that the bare defect or the passivated one held, it also relaxed any new form among the lowest two that another learned potential found from those forms and 32 or more distortions. For the bare and the passivated defect that search had two rounds, whose starts and forms are counted together, repeats included. The second had more and other distortions, and handed up to twice as many forms to r²SCAN. At the last, the search also started from lower forms that another search, or a reaction's path, had reached with the same atoms. At the last, one or more charges were also relaxed from the next charge's atoms. HSE06 relaxed the lowest of them, and further starts. Each charge's lowest state was then solved again with a free spin and a search for lower electronic states. A charge counts only if it stays at the defect, and its periodic images are removed by this study's own solution of Komsa and Pasquarello's model for layered dielectrics. The single points are only of the charges that HSE06 holds. So small a cell can't show a shallow level. A layer's band edges are calculated apart, in the same functional on a k-mesh, and lined up by the potential at its inner atoms. They are the bulk material's, and lack a thin layer's confinement, though a monolayer's are those of the lone sheet. A crystal's have r²SCAN's shift from spin–orbit coupling, which nothing else has, and a glass's lie in the tails of its bands. No energy has vibrations or temperature.", "known_errors": "Against 10 measured activation energies of H₂'s reaction with dangling bonds and of the H's loss, with zero-point terms, HSE06 was 0.35 eV off on average (16% of their size). That missed our marks, but beat predicting no change between like cases. The others' mean misses were: HISS 0.36 eV (17%), r²SCAN 0.39 eV (18%). At the Si and Ge of a channel, its barriers counted from H₂ in the gas were on average 0.33 eV too low (21%), and its energies to free an H atom 0.48 eV too high (18%). Some of the measured barriers count from H₂ dissolved in the oxide, which could move that first error by 0.1 eV (6%) either way. Those are all in Si, SiGe, SiC or SiO₂, and no other material's, passivant's or step's energy was checked. r²SCAN's anharmonic X–H stretches were on average 2.6% from 12 measured ones, some of them on free surfaces. That failed our check, as it did no better between like cases than predicting no change. Against 10 measured levels of dangling bonds at Si and SiC under SiO₂, HSE06 was 0.58 eV off on average (28% of the gap). That failed our check, as it did no better between like cases than predicting no change. On Si its +1/0 levels were on average 0.31 eV too low (28%), and its 0/−1 levels 0.13 eV too high (12%). On SiC those of a C adatom over a second-layer C, which may not be the measured centre, were 2.01 eV too high (62%). Against 46 measured levels of main-group defects in bulk crystals, placed in the middle of such stacks' channels, HSE06 gave a value for 43, and was 0.13 eV off on average (7% of the gap). That missed our marks, but beat predicting no change between like cases. Against 24 measured levels of transition metals placed likewise, HSE06 was 0.18 eV off on average (13% of the gap). That passed our check. Against 9 measured levels in insulators, which are less surely assigned, HSE06 gave a value for 7, and was 0.54 eV off on average (8% of the insulator's calculated gap), mostly too low. That missed our marks, but beat predicting no change between like cases. Against 36 measured valence offsets at insulators, HSE06 was 0.73 eV off on average (36% of their size), mostly too low. That missed our marks, but beat predicting no change between like cases. HSE06's isotropic hyperfine couplings were a median of 22% from 9 measured ones. That missed our marks, but beat predicting no change between like cases. A 4×4 k-mesh moved r²SCAN's formation energies of seven defects by up to 0.03 eV (about 1%) in a stack on Si that is 12 Å wide, and a Si vacancy's by 0.18 eV (about 5%) in one of 11 Å. The search for forms had one round unless the method says two, and it can miss a lower one, above all in a glass. After one round, a harder search put some charge over 0.1 eV lower in r²SCAN in 18 of 70 random defects, by 0.55 eV on average (19% of those formation energies) and up to 1.3. After two, a third round did so in 8 of 50 others, by 0.47 eV on average (23% of those formation energies) and up to 1.0. A state with fewer than two unpaired electrons had our DFT code's light search for lower electronic states, and its standard one lowered none of 180 such states. In 139 defects, VASP's r²SCAN levels on the same structures differed by 0.02 eV on average (0.8% of the first layer's HSE06 gap). In 73 cases drawn at random, a wider search from another seed found a passivated form over 0.1 eV lower in r²SCAN for 21, by up to 3.44 eV (74% of its binding energy). In 69 cases, VASP's r²SCAN binding energy on the same structures differed by 0.03 eV on average (0.5%).", "notes": ["In HSE06's charge +4 the passivant has left the vacancy's neighbours, and bonds only to O191 and O232. That charge's energies and levels are those of the open vacancy with the passivant beside it.", "In HSE06's charge +3 the passivant has left the vacancy's neighbours, and bonds only to O244 and O48. That charge's energies and levels are those of the open vacancy with the passivant beside it.", "The lone interstitial: In HSE06's charge +1 it brings the new bonds O115–H251 and O119–Al146. In HSE06's charge −1 it brings the new bonds O115–Al168, Al139–H251 and Al146–H251.", "At a level outside the gap of amorphous ZrO₂, one of the two charges would in time give its carrier to those bands. It stays at the defect here, since this thin cell's gap is wider or its own atoms hold it.", "Bare: In HSE06 these atoms have left their sites in the clean stack, by up to 2.5 Å: in charge +2, Al134. The energies and levels of such a charge include that rearrangement.", "Bare: No vacancy was annealed. An ionic glass can close up around an ionised one, so charge +2 may reach lower forms, which would raise its levels. In two bulk cells of amorphous IGZO, anneals gained 0.5 to 0.9 eV, though much of that may have been the glass's own ageing.", "Bare: A level within about 1 eV of an edge of amorphous Al₂O₃ may be that of a carrier which the glass traps by itself, beside the defect.", "With the passivant: In HSE06 these atoms have left their sites in the clean stack, by up to 2.5 Å: in charge +4, Al134. The energies and levels of such a charge include that rearrangement.", "With the passivant: A level within about 1 eV of an edge of amorphous ZrO₂ may be that of a carrier which the glass traps by itself, beside the defect.", "Bare: In HSE06's charge +2 the atoms that have moved or rebonded reach nearly or right across the cell, so that form may need its own periodic images."], "conventions": "Edges, levels and orbitals count from each functional's own valence edge of amorphous ZrO₂, where that layer comes nearest to the bare defect, though a lone interstitial inside that layer counts from the edge at its own place. A built-in field makes that edge vary with depth, which moves any energy that changes the charge. A binding energy is what it takes to remove the passivant, and a reaction energy is negative where passivation gives energy off. An energy at an edge or at mid-gap has the Fermi level there in amorphous ZrO₂, and each defect in its lowest held charge. Atoms keep their numbers in the clean stack, added ones follow those, and z runs across the layers. Each near atom is at its periodic image nearest the defect, so a bond may cross the cell's edge. An IAO charge is an atom's charge in our DFT code's intrinsic atomic orbitals.", "band_edges_eV": {"HSE06": {"amorphous ZrO₂": {"valence": 0.0, "conduction": 5.06}, "amorphous Al₂O₃": {"valence": -0.05, "conduction": 5.39}}, "HISS": {"amorphous ZrO₂": {"valence": 0.0, "conduction": 5.85}, "amorphous Al₂O₃": {"valence": -0.12, "conduction": 6.39}}, "TASK": {"amorphous ZrO₂": {"valence": 0.0, "conduction": 4.67}, "amorphous Al₂O₃": {"valence": 0.03, "conduction": 6.14}}, "r²SCAN": {"amorphous ZrO₂": {"valence": 0.0, "conduction": 3.99}, "amorphous Al₂O₃": {"valence": 0.04, "conduction": 4.41}}}, "binding_energy_eV": {"against 2 free H atoms": {"with both in charge +2": {"HSE06": 4.57, "HISS": 4.65, "r²SCAN": 4.74}, "with both in charge +1": {"HSE06": 5.01, "HISS": 5.11, "r²SCAN": 5.12}, "with both in charge 0": {"HSE06": 5.33, "HISS": 5.49, "r²SCAN": 5.56}, "with both in charge −1": {"HSE06": 5.4, "HISS": 5.56}, "with both in charge −2": {"HSE06": 5.43, "HISS": 5.6}, "at the valence edge": {"HSE06": 10.82, "HISS": 12.05, "r²SCAN": 9.33}, "at mid-gap": {"HSE06": 5.76, "HISS": 6.19, "r²SCAN": 5.34}, "at the conduction edge": {"HSE06": 5.4, "HISS": 5.56, "r²SCAN": 5.56}}, "against 2 separate atoms of interstitial H, as found at one place 4.7 Å into the amorphous Al₂O₃": {"at the conduction edge, where HSE06 gives that the charge −1": {"HSE06": -0.04, "r²SCAN": 0.68}}}, "effect on the gap of amorphous ZrO₂": {"bare, it has a deep level in the gap; with the passivant, it has a deep level in the gap, but in charge +4 the passivant has left the vacancy": ["HSE06", "HISS", "TASK", "r²SCAN"]}, "lowest_held_charges_as_the_Fermi_level_rises_through_that_gap": {"bare": {"HSE06": ["+2", "0", "−1"], "HISS": ["+2", "0", "−1"], "TASK": ["+2", "0", "−1"], "r²SCAN": ["+2", "0"]}, "passivated": {"HSE06": ["+4", "+2", "0", "−1"], "HISS": ["+4", "+2", "0", "−1"], "TASK": ["+4", "+2", "0", "−1"], "r²SCAN": ["+4", "+2", "0"]}}, "charge_transition_levels_eV": {"bare": {"+2/+1, which are never the lowest together in HSE06": {"HSE06": 4.72, "HISS": 5.33, "TASK": 4.4, "r²SCAN": 3.93}, "+2/0": {"HSE06": 4.1, "HISS": 4.74, "TASK": 3.66, "r²SCAN": 3.32}, "+1/0, which are never the lowest together in HSE06": {"HSE06": 3.48, "HISS": 4.16, "TASK": 2.92, "r²SCAN": 2.7}, "0/−1": {"HSE06": 4.66, "HISS": 5.28, "TASK": 4.33}, "−1/−2": {"HSE06": 5.2, "HISS": 5.95, "TASK": 4.93}}, "passivated": {"+4/+3, which are never the lowest together in HSE06": {"HSE06": 5.87, "HISS": 6.56, "TASK": 5.48, "r²SCAN": 5.08}, "+4/+2": {"HSE06": 3.12, "HISS": 3.7, "TASK": 2.31, "r²SCAN": 2.3}, "+3/+2, which are never the lowest together in HSE06": {"HISS": 0.83, "TASK": -0.86, "r²SCAN": -0.48}, "+2/+1, which are never the lowest together in HSE06": {"HSE06": 4.29, "HISS": 4.88, "TASK": 4.02, "r²SCAN": 3.55}, "+2/0": {"HSE06": 3.72, "HISS": 4.32, "TASK": 3.15, "r²SCAN": 2.9}, "+1/0, which are never the lowest together in HSE06": {"HSE06": 3.15, "HISS": 3.77, "TASK": 2.29, "r²SCAN": 2.26}, "0/−1": {"HSE06": 4.59, "HISS": 5.21, "TASK": 4.28}, "−1/−2": {"HSE06": 5.17, "HISS": 5.91, "TASK": 4.88}}}, "agreement_of_the_functionals": {"spread_of_the_binding_energy_at_mid-gap": "0.85 eV, or 15% of HSE06's binding energy", "all_give_the_reaction_with_the_elements_one_sign": true}, "bare_at_mid-gap_in_HSE06": [{"charge": "+2", "net_spin_moment_mu_B": 0, "atoms": [{"atom": "Al131", "bonds_angstrom": {"O228": 1.737, "O244": 1.74, "O88": 1.769, "O82": 1.774}, "bond_angles_degrees": [88.9, 94.2, 108.4, 115.3, 118.6, 125.0], "iao_charge": 1.32, "iao_charge_in_the_clean_stack": 1.28}, {"atom": "Al134", "bonds_angstrom": {"O118": 1.827, "O48": 1.829, "O238": 1.852, "O88": 1.891, "O82": 1.908}, "iao_charge": 1.25, "iao_charge_in_the_clean_stack": 1.27}, {"atom": "Zr2", "bonds_angstrom": {"O221": 1.956, "O48": 2.006, "O210": 2.011, "O226": 2.035, "O50": 2.2, "O82": 2.766}, "iao_charge": 1.58, "iao_charge_in_the_clean_stack": 1.62}, {"atom": "Zr12", "bonds_angstrom": {"O53": 2.009, "O104": 2.041, "O93": 2.092, "O64": 2.102, "O210": 2.168, "O54": 2.186}, "iao_charge": 1.55, "iao_charge_in_the_clean_stack": 1.6}, {"atom": "O48", "bonds_angstrom": {"Al134": 1.829, "Zr2": 2.006, "Zr24": 2.143}, "bond_angles_degrees": [102.6, 120.1, 129.2], "iao_charge": -0.82, "iao_charge_in_the_clean_stack": -0.79}, {"atom": "Zr22", "bonds_angstrom": {"O41": 1.941, "O64": 2.0, "O117": 2.012, "O244": 2.03, "O94": 2.404}, "iao_charge": 1.65}, {"atom": "O82", "bonds_angstrom": {"Al131": 1.774, "Al134": 1.908, "Zr8": 2.167, "Zr2": 2.766}, "bond_angles_degrees": [88.7, 90.6, 91.4, 118.2, 129.1, 133.0], "iao_charge": -0.89, "iao_charge_in_the_clean_stack": -0.86}, {"atom": "O86", "bonds_angstrom": {"Zr25": 2.157, "Zr38": 2.183, "Zr37": 2.348, "Zr3": 2.373}, "bond_angles_degrees": [88.4, 90.3, 91.6, 93.1, 112.4, 156.0], "iao_charge": -0.83, "iao_charge_in_the_clean_stack": -0.86}], "distances_across_the_defect_angstrom": {"Al131–Al134": 2.62, "Al134–Zr2": 3.32, "Al131–Zr2": 4.18}, "new_bonds_angstrom": {"Zr2–O82": 2.77, "Zr15–O245": 2.6, "Zr22–O94": 2.4, "O48–Al134": 1.83, "O82–Al134": 1.91, "O88–Al134": 1.89, "O115–Al168": 1.83, "O118–Al134": 1.83, "Al131–O244": 1.74, "Al162–O191": 1.98}, "broken_bonds_angstrom": {"Zr12–O48": 3.65, "Zr22–O82": 3.73, "O86–Al161": 2.62, "O88–Al124": 2.36, "Al134–O191": 4.6, "Al134–O232": 3.61, "Al134–O242": 3.84, "Al168–O244": 2.95}, "largest_move_of_a_host_atom_angstrom": {"within 5 Å": 2.45, "beyond": 0.78}, "included_correction_for_periodic_images_eV": 0.09}], "passivated_in_HSE06": [{"charge": "+4", "net_spin_moment_mu_B": 0, "atoms": [{"atom": "H251", "bonds_angstrom": {"O191": 0.982}, "iao_charge": 0.39}, {"atom": "H252", "bonds_angstrom": {"O232": 0.994}, "iao_charge": 0.39}, {"atom": "Al131", "bonds_angstrom": {"O88": 1.79, "O244": 1.822, "O82": 1.845, "O228": 1.861, "O41": 1.97}, "iao_charge": 1.29, "iao_charge_in_the_clean_stack": 1.28}, {"atom": "Al134", "bonds_angstrom": {"O82": 1.82, "O238": 1.841, "O118": 1.845, "O48": 1.879, "O88": 1.951}, "iao_charge": 1.22, "iao_charge_in_the_clean_stack": 1.27}, {"atom": "Zr2", "bonds_angstrom": {"O221": 2.001, "O226": 2.033, "O48": 2.05, "O210": 2.078, "O50": 2.203, "O82": 2.308}, "iao_charge": 1.62, "iao_charge_in_the_clean_stack": 1.62}, {"atom": "Zr4", "bonds_angstrom": {"O77": 2.016, "O246": 2.091, "O250": 2.097, "O114": 2.124, "O54": 2.136, "O53": 2.221}, "iao_charge": 1.6, "iao_charge_in_the_clean_stack": 1.61}, {"atom": "O41", "bonds_angstrom": {"Al131": 1.97, "Zr22": 1.992, "Zr8": 2.018}, "bond_angles_degrees": [98.0, 109.0, 127.4], "iao_charge": -0.76, "iao_charge_in_the_clean_stack": -0.75}, {"atom": "Zr12", "bonds_angstrom": {"O93": 2.059, "O104": 2.062, "O53": 2.082, "O64": 2.083, "O54": 2.16, "O210": 2.162}, "iao_charge": 1.59, "iao_charge_in_the_clean_stack": 1.6}], "distances_across_the_defect_angstrom": {"Al131–Al134": 2.68, "Al134–Zr2": 3.18, "Al131–Zr2": 4.02}, "new_bonds_angstrom": {"Zr2–O82": 2.31, "Zr15–O245": 2.83, "Zr22–O53": 2.28, "Zr22–O94": 2.6, "O41–Al131": 1.97, "O48–Al134": 1.88, "O82–Al134": 1.82, "O88–Al134": 1.95, "O115–Al168": 1.86, "O118–Al134": 1.85, "Al131–O244": 1.82, "O191–H251": 0.98, "O232–H252": 0.99}, "broken_bonds_angstrom": {"Zr4–O41": 3.69, "Zr12–O48": 3.37, "Zr17–O93": 2.92, "Zr22–O82": 4.08, "O86–Al161": 2.62, "O88–Al124": 2.41, "Al134–O191": 4.4, "Al134–O232": 3.38, "Al134–O242": 3.7, "Al168–O244": 2.59}, "largest_move_of_a_host_atom_angstrom": {"within 5 Å": 2.45, "beyond": 0.7}, "included_correction_for_periodic_images_eV": 0.68, "near_atoms_angstrom": {"O82": [-0.32, -1.03, -0.61], "Al134": [1.27, -0.18, -0.84], "O48": [0.16, 1.32, -1.12], "Zr2": [-1.78, 0.75, -0.8], "Al131": [0.41, -2.41, 0.37], "O88": [2.03, -1.74, 0.04], "O228": [0.52, -1.64, 2.06], "O238": [2.49, 1.06, -0.23], "H251": [0.69, 1.14, 2.43], "O221": [-2.79, -0.45, 0.44], "H252": [2.81, 0.23, 1.22], "O242": [0.73, 2.63, 1.51], "Zr24": [1.32, 2.89, -0.33], "O226": [-2.14, -0.37, -2.46], "O118": [2.41, -0.69, -2.19], "O116": [-1.75, -0.42, 2.92], "Zr8": [-0.96, -2.12, -2.56], "O191": [0.5, 0.88, 3.36], "O41": [0.12, -3.32, -1.35], "O210": [-2.42, 2.72, -0.61], "O232": [3.33, -0.35, 1.83], "O213": [0.34, -1.12, -3.72], "Al152": [-1.36, 1.24, 3.54], "O64": [-0.18, 3.98, -1.19], "O50": [-3.89, 0.94, -1.39], "O244": [0.31, -4.11, 1.03], "Zr12": [-1.82, 3.7, -2.43], "O104": [-2.3, 2.22, -3.79], "Zr22": [-0.41, -5.11, -0.64], "O77": [-1.01, -3.22, -4.31], "O54": [-0.28, 3.84, -3.94], "O53": [-1.5, -5.25, -2.64], "O93": [-3.79, 4.33, -2.33], "Zr4": [-0.37, -5.11, -4.55], "O250": [1.58, 5.37, -3.95], "O246": [-2.04, 4.93, -5.34], "O114": [0.29, -4.95, -6.56]}}, {"charge": "+3", "net_spin_moment_mu_B": 1, "atoms": [{"atom": "H251", "bonds_angstrom": {"O244": 0.969}}, {"atom": "H252", "bonds_angstrom": {"O48": 0.966}, "iao_charge": 0.4}, {"atom": "Al131", "bonds_angstrom": {"O82": 1.693, "O88": 1.71, "O228": 1.758, "O244": 1.972}, "bond_angles_degrees": [89.6, 91.3, 93.1, 101.2, 125.2, 140.7], "iao_charge": 1.21, "iao_charge_in_the_clean_stack": 1.28}, {"atom": "Al134", "bonds_angstrom": {"O238": 1.808, "O242": 1.845, "O232": 1.896, "O191": 1.942}, "bond_angles_degrees": [80.7, 83.5, 94.9, 96.5, 135.8, 164.2], "iao_charge": 1.07, "iao_charge_in_the_clean_stack": 1.27}, {"atom": "Zr2", "bonds_angstrom": {"O210": 1.975, "O221": 2.035, "O226": 2.063, "O50": 2.097, "O48": 2.165}, "iao_charge": 1.5, "iao_charge_in_the_clean_stack": 1.62}, {"atom": "Zr36", "bonds_angstrom": {"O47": 2.053, "O51": 2.067, "O89": 2.078, "O184": 2.102, "O175": 2.117, "O75": 2.226}, "iao_charge": 1.62, "iao_charge_in_the_clean_stack": 1.62}, {"atom": "O237", "bonds_angstrom": {"Zr29": 2.06, "Zr14": 2.254, "Zr9": 2.31}, "bond_angles_degrees": [100.5, 105.7, 138.1], "iao_charge": -0.86, "iao_charge_in_the_clean_stack": -0.89}, {"atom": "O86", "bonds_angstrom": {"Zr25": 2.14, "Zr38": 2.156, "Zr3": 2.286, "Zr37": 2.482}, "bond_angles_degrees": [89.9, 93.0, 94.5, 94.9, 112.3, 152.4], "iao_charge": -0.82, "iao_charge_in_the_clean_stack": -0.86}], "distances_across_the_defect_angstrom": {"Al131–Al134": 3.27, "Al134–Zr2": 3.97, "Al131–Zr2": 4.01}, "new_bonds_angstrom": {"Zr9–O237": 2.31, "Zr22–O53": 2.27, "O48–H252": 0.97, "O115–Al168": 1.79, "Al131–O244": 1.97, "O244–H251": 0.97}, "broken_bonds_angstrom": {"Zr36–O237": 3.14, "O86–Al161": 2.72, "Al168–O244": 3.0}, "largest_move_of_a_host_atom_angstrom": {"within 5 Å": 0.91, "beyond": 0.42}, "hirshfeld_spins": {"Al134": 0.27, "Zr2": 0.25, "Al131": 0.11, "O228": 0.04}, "hyperfine_couplings_MHz": [{"atom": "Al134", "isotope": "Al-27", "isotropic": 344.6, "principal_values": [327.3, 328.1, 378.4]}, {"atom": "Zr2", "isotope": "Zr-91", "isotropic": -124.6, "principal_values": [-150.2, -113.2, -110.5]}, {"atom": "O238", "isotope": "O-17", "isotropic": -41.6, "principal_values": [-50.8, -37.1, -37.0]}, {"atom": "O228", "isotope": "O-17", "isotropic": -38.1, "principal_values": [-49.6, -32.5, -32.3]}], "localised_orbitals": [{"eV": 2.44, "spin": "up", "filling": 1.0, "share_on_the_near_atoms": 0.8, "largest_shares": {"Al134": 0.28, "Zr2": 0.19, "Al131": 0.1, "O238": 0.06}}, {"eV": 4.48, "spin": "down", "filling": 0.0, "largest_shares": {"Zr2": 0.22, "Al134": 0.18, "Al131": 0.08, "O228": 0.04}}, {"eV": 4.65, "spin": "up", "filling": 0.0, "share_on_the_near_atoms": 0.42, "largest_shares": {"Zr2": 0.3, "Zr17": 0.11, "Zr15": 0.08, "O210": 0.05}}, {"eV": 4.71, "spin": "down", "filling": 0.0, "share_on_the_near_atoms": 0.39, "largest_shares": {"Zr17": 0.11, "Zr15": 0.1, "O210": 0.04}}], "included_correction_for_periodic_images_eV": 0.35}, {"charge": "+2", "net_spin_moment_mu_B": 0, "atoms": [{"atom": "H251", "bonds_angstrom": {"Al134": 1.744, "Zr2": 2.245}, "bond_angles_degrees": [148.4], "iao_charge": -0.32}, {"atom": "H252", "bonds_angstrom": {"O48": 0.965}, "iao_charge": 0.4}, {"atom": "Al131", "bonds_angstrom": {"O82": 1.712, "O88": 1.729, "O228": 1.757, "O244": 1.795}, "bond_angles_degrees": [91.8, 96.0, 106.2, 107.8, 119.6, 133.8], "iao_charge": 1.28, "iao_charge_in_the_clean_stack": 1.28}, {"atom": "Al134", "bonds_angstrom": {"H251": 1.744, "O238": 1.842, "O242": 1.861, "O232": 1.93, "O191": 1.958}, "iao_charge": 1.17, "iao_charge_in_the_clean_stack": 1.27}, {"atom": "Zr2", "bonds_angstrom": {"O210": 1.977, "O221": 2.03, "O226": 2.07, "O50": 2.13, "O48": 2.151, "H251": 2.245}, "iao_charge": 1.58, "iao_charge_in_the_clean_stack": 1.62}, {"atom": "Al168", "bonds_angstrom": {"O196": 1.741, "O78": 1.778, "O190": 1.781, "O115": 1.843}, "bond_angles_degrees": [85.7, 105.1, 108.8, 114.5, 117.2, 123.5], "iao_charge": 1.37, "iao_charge_in_the_clean_stack": 1.36}, {"atom": "O244", "bonds_angstrom": {"Al131": 1.795, "Al132": 1.852, "Zr22": 2.055}, "bond_angles_degrees": [98.1, 120.2, 132.5], "iao_charge": -0.84, "iao_charge_in_the_clean_stack": -0.83}], "distances_across_the_defect_angstrom": {"Al131–Al134": 3.42, "Al134–Zr2": 3.84, "Al131–Zr2": 4.22}, "new_bonds_angstrom": {"Zr2–H251": 2.24, "Zr22–O53": 2.52, "O48–H252": 0.97, "O115–Al168": 1.84, "Al131–O244": 1.8, "Al134–H251": 1.74}, "broken_bonds_angstrom": {"Al168–O244": 2.89}, "largest_move_of_a_host_atom_angstrom": {"within 5 Å": 0.83, "beyond": 0.71}, "localised_orbitals": [{"eV": 4.81, "spin": "both", "filling": 0.0, "share_on_the_near_atoms": 0.48, "largest_shares": {"Zr2": 0.27, "Zr17": 0.11, "Zr15": 0.08, "O210": 0.05}}], "included_correction_for_periodic_images_eV": 0.12}, {"charge": "+1", "net_spin_moment_mu_B": 1, "atoms": [{"atom": "H251", "bonds_angstrom": {"Al134": 1.714, "Zr2": 2.278}, "bond_angles_degrees": [145.3], "iao_charge": -0.31}, {"atom": "H252", "bonds_angstrom": {"O48": 0.964}, "iao_charge": 0.4}, {"atom": "Al131", "bonds_angstrom": {"O82": 1.711, "O88": 1.73, "O228": 1.758, "O244": 1.796}, "bond_angles_degrees": [92.0, 96.0, 105.8, 107.6, 120.0, 133.5], "iao_charge": 1.28, "iao_charge_in_the_clean_stack": 1.28}, {"atom": "Al134", "bonds_angstrom": {"H251": 1.714, "O238": 1.841, "O242": 1.858, "O232": 1.921, "O191": 1.973}, "iao_charge": 1.15, "iao_charge_in_the_clean_stack": 1.27}, {"atom": "Zr2", "bonds_angstrom": {"O210": 2.062, "O221": 2.083, "O50": 2.143, "O226": 2.2, "O48": 2.211, "H251": 2.278}, "iao_charge": 1.34, "iao_charge_in_the_clean_stack": 1.62}, {"atom": "Al168", "bonds_angstrom": {"O196": 1.739, "O78": 1.778, "O190": 1.779, "O115": 1.85}, "bond_angles_degrees": [85.4, 104.9, 109.1, 114.3, 117.0, 124.0], "iao_charge": 1.37, "iao_charge_in_the_clean_stack": 1.36}, {"atom": "O244", "bonds_angstrom": {"Al131": 1.796, "Al132": 1.852, "Zr22": 2.069}, "bond_angles_degrees": [97.5, 120.1, 133.1], "iao_charge": -0.85, "iao_charge_in_the_clean_stack": -0.83}], "distances_across_the_defect_angstrom": {"Al131–Al134": 3.42, "Al134–Zr2": 3.81, "Al131–Zr2": 4.24}, "new_bonds_angstrom": {"Zr2–H251": 2.28, "Zr22–O53": 2.45, "O48–H252": 0.96, "O115–Al168": 1.85, "Al131–O244": 1.8, "Al134–H251": 1.71}, "broken_bonds_angstrom": {"Al168–O244": 2.89}, "largest_move_of_a_host_atom_angstrom": {"within 5 Å": 0.84, "beyond": 0.7}, "hirshfeld_spins": {"Zr2": 0.51, "Zr17": 0.16}, "hyperfine_couplings_MHz": [{"atom": "Zr2", "isotope": "Zr-91", "isotropic": 68.0, "principal_values": [49.5, 56.6, 97.9]}, {"atom": "Zr17", "isotope": "Zr-91", "isotropic": 27.5, "principal_values": [16.7, 30.6, 35.1]}, {"atom": "Al123", "isotope": "Al-27", "isotropic": 17.8, "principal_values": [16.8, 18.0, 18.7]}, {"atom": "H252", "isotope": "H-1", "isotropic": 7.7, "principal_values": [4.9, 5.3, 13.1]}], "localised_orbitals": [{"eV": 3.67, "spin": "up", "filling": 1.0, "share_on_the_near_atoms": 0.56, "largest_shares": {"Zr2": 0.43, "Zr17": 0.12}}], "included_correction_for_periodic_images_eV": 0.0}, {"charge": "0", "net_spin_moment_mu_B": 0, "atoms": [{"atom": "H251", "bonds_angstrom": {"Al134": 1.726, "Al131": 1.745}, "bond_angles_degrees": [112.3]}, {"atom": "H252", "bonds_angstrom": {"Al131": 1.895, "Zr2": 2.142, "Zr8": 2.195}, "bond_angles_degrees": [103.5, 106.3, 114.1], "iao_charge": -0.28}, {"atom": "Al131", "bonds_angstrom": {"O82": 1.726, "H251": 1.745, "O88": 1.772, "O228": 1.806, "H252": 1.895}, "iao_charge": 1.11, "iao_charge_in_the_clean_stack": 1.28}, {"atom": "Al134", "bonds_angstrom": {"H251": 1.726, "O238": 1.819, "O242": 1.828, "O232": 1.887, "O191": 1.958}, "iao_charge": 1.2, "iao_charge_in_the_clean_stack": 1.27}, {"atom": "Zr2", "bonds_angstrom": {"O48": 1.995, "O221": 2.053, "O226": 2.074, "O210": 2.085, "H252": 2.142, "O50": 2.154}, "iao_charge": 1.49, "iao_charge_in_the_clean_stack": 1.62}, {"atom": "Zr4", "bonds_angstrom": {"O77": 2.023, "O41": 2.051, "O54": 2.128, "O53": 2.134, "O250": 2.139, "O246": 2.27}, "iao_charge": 1.61, "iao_charge_in_the_clean_stack": 1.61}, {"atom": "O114", "bonds_angstrom": {"Zr21": 2.118, "Zr1": 2.177, "Zr7": 2.312}, "bond_angles_degrees": [93.5, 96.9, 107.2], "iao_charge": -0.85, "iao_charge_in_the_clean_stack": -0.87}], "distances_across_the_defect_angstrom": {"Al131–Al134": 2.88, "Al131–Zr2": 3.39, "Al134–Zr2": 4.12}, "new_bonds_angstrom": {"Zr2–H252": 2.14, "Zr8–H252": 2.2, "O115–Al168": 2.07, "Al131–H251": 1.75, "Al131–H252": 1.89, "Al134–H251": 1.73}, "broken_bonds_angstrom": {"Zr4–O114": 2.86}, "largest_move_of_a_host_atom_angstrom": {"within 5 Å": 0.4}, "localised_orbitals": [{"eV": 0.23, "spin": "both", "filling": 1.0, "share_on_the_near_atoms": 0.81, "largest_shares": {"H252": 0.32, "H251": 0.1, "O82": 0.1, "O48": 0.07}}, {"eV": 5.23, "spin": "both", "filling": 0.0, "largest_shares": {"Zr2": 0.22, "Zr12": 0.09, "H251": 0.04}}], "included_correction_for_periodic_images_eV": -0.01}, {"charge": "−1", "net_spin_moment_mu_B": 1, "atoms": [{"atom": "H251", "bonds_angstrom": {"Al134": 1.692, "Al131": 1.726}, "bond_angles_degrees": [114.6]}, {"atom": "H252", "bonds_angstrom": {"Al131": 1.871, "Zr8": 2.179, "Zr2": 2.18}, "bond_angles_degrees": [103.8, 105.9, 112.0], "iao_charge": -0.27}, {"atom": "Al131", "bonds_angstrom": {"H251": 1.726, "O82": 1.728, "O88": 1.78, "O228": 1.817, "H252": 1.871}, "iao_charge": 1.1, "iao_charge_in_the_clean_stack": 1.28}, {"atom": "Al134", "bonds_angstrom": {"H251": 1.692, "O238": 1.817, "O242": 1.826, "O232": 1.876, "O191": 1.977}, "iao_charge": 1.19, "iao_charge_in_the_clean_stack": 1.27}, {"atom": "Zr2", "bonds_angstrom": {"O48": 2.008, "O210": 2.103, "O226": 2.116, "O221": 2.168, "H252": 2.18, "O50": 2.229}, "iao_charge": 1.26, "iao_charge_in_the_clean_stack": 1.62}, {"atom": "Zr4", "bonds_angstrom": {"O77": 2.028, "O41": 2.038, "O53": 2.088, "O54": 2.116, "O250": 2.159, "O246": 2.273}, "iao_charge": 1.61, "iao_charge_in_the_clean_stack": 1.61}, {"atom": "O114", "bonds_angstrom": {"Zr21": 2.112, "Zr1": 2.163, "Zr7": 2.262}, "bond_angles_degrees": [94.7, 98.6, 108.0], "iao_charge": -0.84, "iao_charge_in_the_clean_stack": -0.87}], "distances_across_the_defect_angstrom": {"Al131–Al134": 2.88, "Al131–Zr2": 3.36, "Al134–Zr2": 4.08}, "new_bonds_angstrom": {"Zr2–H252": 2.18, "Zr8–H252": 2.18, "O115–Al168": 2.09, "Al131–H251": 1.73, "Al131–H252": 1.87, "Al134–H251": 1.69}, "broken_bonds_angstrom": {"Zr4–O114": 3.01}, "largest_move_of_a_host_atom_angstrom": {"within 5 Å": 0.41, "beyond": 0.65}, "hirshfeld_spins": {"Zr2": 0.47, "Zr12": 0.24}, "hyperfine_couplings_MHz": [{"atom": "Zr2", "isotope": "Zr-91", "isotropic": -103.3, "principal_values": [-119.2, -105.4, -85.2]}, {"atom": "Al134", "isotope": "Al-27", "isotropic": 30.7, "principal_values": [28.8, 29.1, 34.2]}, {"atom": "Zr12", "isotope": "Zr-91", "isotropic": 10.2, "principal_values": [-12.3, 18.8, 24.1]}, {"atom": "O50", "isotope": "O-17", "isotropic": -9.1, "principal_values": [-16.1, -6.3, -5.0]}], "localised_orbitals": [{"spin": "up", "filling": 1.0, "share_on_the_near_atoms": 0.8, "largest_shares": {"H252": 0.33, "O82": 0.1, "H251": 0.09, "O48": 0.05}}, {"eV": 0.39, "spin": "down", "filling": 1.0, "share_on_the_near_atoms": 0.8, "largest_shares": {"H252": 0.33, "O82": 0.1, "H251": 0.09, "O213": 0.05}}, {"eV": 3.92, "spin": "up", "filling": 1.0, "share_on_the_near_atoms": 0.56, "largest_shares": {"Zr12": 0.19}}], "included_correction_for_periodic_images_eV": 0.02}, {"charge": "−2", "net_spin_moment_mu_B": 0, "atoms": [{"atom": "H251", "bonds_angstrom": {"Al131": 1.714}, "bond_angles_degrees": [116.8], "iao_charge": -0.25}, {"atom": "H252", "bonds_angstrom": {"Al131": 1.836, "Zr8": 2.159, "Zr2": 2.21}, "bond_angles_degrees": [104.4, 105.3, 110.0]}, {"atom": "Al131", "bonds_angstrom": {"H251": 1.714, "O82": 1.731, "O88": 1.794, "O228": 1.83, "H252": 1.836}, "iao_charge": 1.08, "iao_charge_in_the_clean_stack": 1.28}, {"atom": "Al134", "bonds_angstrom": {"O238": 1.814, "O242": 1.824, "O232": 1.873, "O191": 1.997}, "iao_charge": 1.18, "iao_charge_in_the_clean_stack": 1.27}, {"atom": "Zr2", "bonds_angstrom": {"O48": 2.01, "O210": 2.11, "O226": 2.127, "H252": 2.21, "O221": 2.245, "O50": 2.296}, "iao_charge": 1.07, "iao_charge_in_the_clean_stack": 1.62}, {"atom": "Zr4", "bonds_angstrom": {"O41": 2.031, "O77": 2.034, "O53": 2.053, "O54": 2.104, "O250": 2.185, "O246": 2.269}, "iao_charge": 1.6, "iao_charge_in_the_clean_stack": 1.61}, {"atom": "O114", "bonds_angstrom": {"Zr21": 2.108, "Zr1": 2.153, "Zr7": 2.241}, "bond_angles_degrees": [95.2, 99.8, 108.5], "iao_charge": -0.84, "iao_charge_in_the_clean_stack": -0.87}], "distances_across_the_defect_angstrom": {"Al131–Al134": 2.88, "Al131–Zr2": 3.32, "Al134–Zr2": 4.07}, "new_bonds_angstrom": {"Zr2–H252": 2.21, "Zr8–H252": 2.16, "O115–Al168": 2.12, "Al131–H251": 1.71, "Al131–H252": 1.84}, "broken_bonds_angstrom": {"Zr4–O114": 3.1}, "largest_move_of_a_host_atom_angstrom": {"within 5 Å": 0.44, "beyond": 0.63}, "localised_orbitals": [{"eV": 0.54, "spin": "both", "filling": 1.0, "share_on_the_near_atoms": 0.76, "largest_shares": {"H252": 0.3, "O82": 0.1, "H251": 0.08, "O213": 0.05}}, {"eV": 4.62, "spin": "both", "filling": 1.0, "share_on_the_near_atoms": 0.5, "largest_shares": {"Zr2": 0.33, "Zr12": 0.24}}], "included_correction_for_periodic_images_eV": 0.12}], "hydrogen's_vibrations_in_r²SCAN": {"charge": "+4", "stretches_with_only_that_bond's_atoms_moving_per_cm": [{"bond": "O232–H252", "length_angstrom": 1.002, "with_H": {"harmonic": 3038, "anharmonic_fundamental": 2666}, "with_D": {"harmonic": 2212, "anharmonic_fundamental": 2019}}], "harmonic_modes_of_its_H_with_all_other_atoms_held_per_cm": [604, 807, 1141, 1219, 2957, 3308], "their_zero_point_energy_eV": {"H": 0.622, "D": 0.44}}, "higher_forms_with_the_passivant": {"charge +4": {"r²SCAN": [{"eV_higher": 0.05, "net_spin_moment_mu_B": 0, "new_bonds_angstrom": {"Zr2–O82": 2.29, "Zr15–O245": 2.67, "Zr22–O53": 2.31, "Zr22–O94": 2.54, "O41–Al131": 1.98, "O48–Al134": 1.86, "O82–Al134": 1.81, "O88–Al134": 1.94, "O115–Al168": 1.87, "O118–Al134": 1.83, "Al131–O244": 1.82, "O191–H251": 0.97, "O238–H252": 1.03}, "broken_bonds_angstrom": {"Zr4–O41": 3.72, "Zr12–O48": 3.4, "Zr17–O93": 2.91, "Zr22–O82": 4.08, "O86–Al161": 2.55, "O88–Al124": 2.4, "Al134–O191": 4.43, "Al134–O232": 3.45, "Al134–O242": 3.77, "Al168–O244": 2.53}}, {"eV_higher": 0.23, "net_spin_moment_mu_B": 0, "new_bonds_angstrom": {"Zr2–O82": 2.77, "Zr15–O245": 2.78, "Zr22–O94": 2.4, "O48–Al134": 1.82, "O82–Al134": 1.89, "O88–Al134": 1.96, "O115–Al168": 1.83, "O118–Al134": 1.81, "Al131–O244": 1.73, "O191–H252": 0.97, "O232–H251": 1.0}, "broken_bonds_angstrom": {"Zr12–O48": 3.63, "Zr22–O82": 3.73, "Al134–O191": 4.41, "Al134–O232": 3.58, "Al134–O242": 3.77, "Al168–O244": 2.9}}, {"eV_higher": 2.45, "net_spin_moment_mu_B": 0, "new_bonds_angstrom": {"Zr9–O237": 2.3, "Zr22–O53": 2.27, "O48–H252": 0.97, "O63–Al165": 2.21, "O115–Al168": 1.79, "Al131–O244": 1.88, "O244–H251": 0.98}, "broken_bonds_angstrom": {"Zr36–O237": 3.16, "O86–Al161": 2.63, "Al168–O244": 2.95}}]}, "charge +3": {"r²SCAN": [{"eV_higher": 0.69, "net_spin_moment_mu_B": 1, "new_bonds_angstrom": {"Zr9–O237": 2.43, "Zr22–O94": 2.58, "Zr24–H252": 2.34, "O115–Al168": 1.92, "O238–H252": 1.01, "O244–H251": 0.99}}]}, "charge +2": {"HSE06": [{"eV_higher": 0.13, "net_spin_moment_mu_B": 0, "new_bonds_angstrom": {"Zr2–H251": 2.16, "Zr22–O53": 2.42, "Zr40–O111": 2.66, "O115–Al168": 1.84, "Al131–O244": 1.78, "Al134–H251": 1.79, "O221–H252": 0.96}, "broken_bonds_angstrom": {"Zr40–O50": 3.26, "Al168–O244": 2.92}}, {"eV_higher": 0.3, "net_spin_moment_mu_B": 0, "new_bonds_angstrom": {"Zr2–H251": 2.26, "Zr22–O53": 2.32, "O82–H252": 0.99, "O115–Al168": 1.84, "Al131–O244": 1.76, "Al134–H251": 1.74}, "broken_bonds_angstrom": {"O88–Al124": 2.32, "Al168–O244": 2.94}}], "r²SCAN": [{"eV_higher": 0.13, "net_spin_moment_mu_B": 0, "new_bonds_angstrom": {"Zr2–H251": 2.16, "Zr22–O53": 2.44, "Zr40–O111": 2.63, "O115–Al168": 1.85, "Al131–O244": 1.79, "Al134–H251": 1.78, "O221–H252": 0.97}, "broken_bonds_angstrom": {"Zr40–O50": 3.24, "Al168–O244": 2.9}}, {"eV_higher": 0.31, "net_spin_moment_mu_B": 0, "new_bonds_angstrom": {"Zr2–H251": 2.25, "Zr22–O53": 2.35, "O82–H252": 1.0, "O115–Al168": 1.85, "Al131–O244": 1.77, "Al134–H251": 1.74}, "broken_bonds_angstrom": {"Al168–O244": 2.92}}, {"eV_higher": 0.41, "net_spin_moment_mu_B": 0, "new_bonds_angstrom": {"Zr2–O100": 2.37, "Zr2–O242": 2.36, "Zr2–H251": 2.2, "Zr22–O53": 2.35, "Zr40–O111": 2.58, "O88–Al134": 1.8, "O95–Al124": 2.2, "O115–Al168": 1.84, "Al131–O244": 1.75, "Al134–H251": 1.66, "Al162–O191": 1.98, "O221–H252": 0.97}, "broken_bonds_angstrom": {"Zr2–O226": 3.39, "Zr40–O50": 3.49, "O88–Al124": 2.83, "Al134–O191": 3.25, "Al134–O242": 3.2, "Al168–O244": 2.93}}, {"eV_higher": 0.52, "net_spin_moment_mu_B": 0, "new_bonds_angstrom": {"Zr2–O100": 2.34, "Zr2–O242": 2.48, "Zr2–H251": 2.23, "Zr22–O53": 2.29, "O82–H252": 1.0, "O88–Al134": 1.8, "O95–Al124": 2.13, "O115–Al168": 1.84, "Al131–O244": 1.73, "Al134–H251": 1.65, "Al162–O191": 1.99}, "broken_bonds_angstrom": {"Zr2–O226": 3.27, "Zr40–O50": 3.27, "O88–Al124": 2.9, "Al134–O191": 3.28, "Al134–O242": 3.22, "Al168–O244": 2.95}}, {"eV_higher": 0.85, "net_spin_moment_mu_B": 0, "new_bonds_angstrom": {"Zr9–O237": 2.3, "Zr22–O94": 2.58, "O115–Al168": 1.93, "Al131–H252": 1.66, "Al134–H252": 1.93, "O244–H251": 1.0}, "broken_bonds_angstrom": {"Zr36–O237": 3.01}}, {"eV_higher": 0.89, "net_spin_moment_mu_B": 0, "new_bonds_angstrom": {"Zr2–H252": 2.35, "Zr22–O53": 2.48, "O115–Al168": 1.85, "Al131–O244": 1.78, "H251–H252": 0.76}, "broken_bonds_angstrom": {"Al168–O244": 2.84}}, {"eV_higher": 0.94, "net_spin_moment_mu_B": 0, "new_bonds_angstrom": {"Zr22–O53": 2.51, "O115–Al168": 1.87, "Al134–H252": 1.87, "O244–H251": 0.98}, "broken_bonds_angstrom": {"Al168–O244": 2.48}}, {"eV_higher": 1.09, "net_spin_moment_mu_B": 0, "new_bonds_angstrom": {"Al131–H252": 1.77, "Al134–H252": 1.76, "O238–H251": 1.01}}, {"eV_higher": 1.92, "net_spin_moment_mu_B": 0, "new_bonds_angstrom": {"Zr9–O237": 2.31, "Zr22–O94": 2.7, "O48–H252": 0.97, "O115–Al168": 1.94, "O244–H251": 1.01}, "broken_bonds_angstrom": {"Zr36–O237": 3.08, "O86–Al161": 2.62}}, {"eV_higher": 2.4, "net_spin_moment_mu_B": 0, "new_bonds_angstrom": {"O115–Al168": 1.93, "O238–H252": 1.01, "O244–H251": 1.01}}, {"eV_higher": 2.64, "net_spin_moment_mu_B": 0, "new_bonds_angstrom": {"Zr22–O53": 2.57, "O82–H252": 0.99, "O238–H251": 1.01}, "broken_bonds_angstrom": {"O86–Al161": 2.57}}, {"eV_higher": 2.79, "net_spin_moment_mu_B": 0, "new_bonds_angstrom": {"Zr22–O94": 2.7, "O115–Al168": 1.93, "O238–H252": 0.99, "O244–H251": 1.0}}, {"eV_higher": 3.01, "net_spin_moment_mu_B": 0, "new_bonds_angstrom": {"O48–H252": 0.97, "Al131–Al134": 2.52, "O242–H251": 0.98}, "broken_bonds_angstrom": {"Al134–O242": 2.55}}, {"eV_higher": 3.46, "net_spin_moment_mu_B": 0, "new_bonds_angstrom": {"O82–H251": 0.99, "Al131–Al134": 2.5, "O242–H252": 0.97}, "broken_bonds_angstrom": {"Al134–O242": 2.31}}]}, "charge +1": {"HSE06": [{"eV_higher": 0.21, "net_spin_moment_mu_B": 1, "new_bonds_angstrom": {"Zr2–H251": 2.32, "Zr22–O53": 2.45, "O115–Al168": 1.85, "Al131–O244": 1.79, "Al134–H251": 1.71, "O221–H252": 0.96}, "broken_bonds_angstrom": {"Zr40–O50": 3.21, "Al168–O244": 2.92}}], "r²SCAN": [{"eV_higher": 0.2, "net_spin_moment_mu_B": 1, "new_bonds_angstrom": {"Zr2–H251": 2.31, "Zr22–O53": 2.46, "O115–Al168": 1.86, "Al131–O244": 1.8, "Al134–H251": 1.71, "O221–H252": 0.97}, "broken_bonds_angstrom": {"Zr40–O50": 3.22, "Al168–O244": 2.9}}, {"eV_higher": 0.5, "net_spin_moment_mu_B": 1, "new_bonds_angstrom": {"Zr2–H251": 2.35, "Zr22–O53": 2.35, "O82–H252": 1.0, "O115–Al168": 1.85, "Al131–O244": 1.77, "Al134–H251": 1.69}, "broken_bonds_angstrom": {"Al168–O244": 2.92}}, {"eV_higher": 0.74, "net_spin_moment_mu_B": 1, "new_bonds_angstrom": {"Zr2–H252": 2.1, "Zr22–O53": 2.44, "O115–Al168": 1.86, "Al131–O244": 1.78, "H251–H252": 0.85}, "broken_bonds_angstrom": {"Al168–O244": 2.78}}, {"eV_higher": 0.9, "net_spin_moment_mu_B": 1, "new_bonds_angstrom": {"Zr2–H252": 2.05, "Zr22–O53": 2.28, "Al131–O244": 1.85, "Al134–H251": 1.8, "H251–H252": 0.94}}, {"eV_higher": 1.07, "net_spin_moment_mu_B": 1, "new_bonds_angstrom": {"Zr2–H251": 2.05, "Zr9–O237": 2.26, "Zr22–O94": 2.62, "Al131–O244": 1.91, "H251–H252": 0.95}, "broken_bonds_angstrom": {"Zr36–O237": 3.13, "O86–Al161": 2.63}}, {"eV_higher": 1.15, "net_spin_moment_mu_B": 1, "new_bonds_angstrom": {"Zr2–H252": 2.31, "Zr22–O94": 2.4, "O115–Al168": 1.94, "Al131–H252": 1.66, "O244–H251": 0.99}}, {"eV_higher": 1.49, "net_spin_moment_mu_B": 1, "new_bonds_angstrom": {"Al131–H251": 1.72, "Al134–H251": 1.92}}]}, "charge 0": {"HSE06": [{"eV_higher": 0.09, "net_spin_moment_mu_B": 0, "new_bonds_angstrom": {"Zr2–H251": 2.22, "Zr2–H252": 1.98, "Zr8–H252": 2.01, "Zr22–O53": 2.45, "O115–Al168": 1.87, "Al131–O244": 1.79, "Al134–H251": 1.72}, "broken_bonds_angstrom": {"Al168–O244": 2.74}}], "r²SCAN": [{"eV_higher": 0.16, "net_spin_moment_mu_B": 0, "new_bonds_angstrom": {"Zr2–H251": 2.21, "Zr2–H252": 1.98, "Zr8–H252": 2.01, "Zr22–O53": 2.44, "O115–Al168": 1.88, "Al131–O244": 1.79, "Al134–H251": 1.72}, "broken_bonds_angstrom": {"Al168–O244": 2.7}}, {"eV_higher": 0.31, "net_spin_moment_mu_B": 0, "new_bonds_angstrom": {"Zr2–H252": 1.95, "Zr22–O53": 2.58, "Al134–H251": 1.77}, "broken_bonds_angstrom": {"O96–Al146": 2.61}}, {"net_spin_moment_mu_B": 0, "new_bonds_angstrom": {"Zr2–H251": 2.19, "Al131–H251": 1.66, "Al134–H252": 1.57}}, {"eV_higher": 0.47, "net_spin_moment_mu_B": 0, "new_bonds_angstrom": {"Zr2–H252": 1.98, "Zr8–H252": 1.99, "Zr40–O111": 2.44, "O115–Al168": 2.07, "O116–Al131": 1.91, "Al131–O221": 1.89, "Al131–H251": 1.75, "Al134–H251": 1.79}, "broken_bonds_angstrom": {"Zr4–O114": 2.87, "Zr40–O50": 3.27, "O88–Al131": 3.23, "O116–Al123": 2.45, "Al124–O176": 2.81}}, {"eV_higher": 1.74, "net_spin_moment_mu_B": 0, "new_bonds_angstrom": {"Zr2–H251": 2.29, "Zr22–O53": 2.46, "O48–H252": 0.97, "O115–Al168": 1.86, "Al131–O244": 1.8, "Al134–H251": 1.7}, "broken_bonds_angstrom": {"Al168–O244": 2.86}}, {"eV_higher": 2.09, "net_spin_moment_mu_B": 0, "new_bonds_angstrom": {"Zr2–H251": 2.4, "Zr22–O53": 2.45, "O115–Al168": 1.86, "Al131–O244": 1.8, "Al134–H251": 1.68, "O221–H252": 0.97}, "broken_bonds_angstrom": {"Zr40–O50": 3.26, "Al168–O244": 2.88}}, {"eV_higher": 2.46, "net_spin_moment_mu_B": 0, "new_bonds_angstrom": {"Zr2–H251": 2.39, "Zr22–O53": 2.35, "O82–H252": 1.0, "O115–Al168": 1.86, "Al131–O244": 1.78, "Al134–H251": 1.68}, "broken_bonds_angstrom": {"Zr40–O50": 3.06, "Al168–O244": 2.9}}, {"eV_higher": 2.87, "net_spin_moment_mu_B": 0, "new_bonds_angstrom": {"Zr22–O53": 2.57, "Al131–H252": 1.76, "Al134–H252": 1.76, "O238–H251": 1.02}}]}}, "charges_tried_and_not_held_with_the_passivant": {"r²SCAN": {"−1": "an electron lay in the stack's own empty states, wholly or in part"}}, "run_times": ["r²SCAN relaxation in our DFT code, 74 runs (249 to 251 atoms): 46 to 1,229 s each on 16 vCPUs (AMD EPYC, AMD EPYC 9755, Intel Xeon, Intel Xeon 6975P-C).", "search of the defect's forms with the learned potential PET-MAD, 6 runs (249 to 251 atoms): 270 to 639 s each on 16 vCPUs (AMD EPYC).", "r²SCAN single point with a search for lower states in our DFT code, 11 runs (249 to 251 atoms): 138 to 379 s each on 16 vCPUs (AMD EPYC, Intel Xeon, Intel Xeon 6975P-C).", "r²SCAN rough single points on the proposed forms in our DFT code, 16 runs (249 to 251 atoms): 81 to 368 s each on 16 vCPUs (AMD EPYC, AMD EPYC 9755, Intel Xeon).", "relaxations with a learned potential, and not DFT, 22 runs (249 to 251 atoms): 8 to 25 s each on one shared H100.", "r²SCAN relaxation in our DFT code, 43 runs (249 to 251 atoms): 8 to 39 s each on one H100.", "r²SCAN single point with a search for lower states in our DFT code, 11 runs (249 to 251 atoms): 13 to 22 s each on one H100.", "HSE06 relaxation in our DFT code, 7 runs (250 to 251 atoms): 357 to 1,965 s each on 16 vCPUs (AMD EPYC, Intel Xeon).", "HSE06 single point with a search for lower states in our DFT code (250 atoms): 613 s on 32 vCPUs (AMD EPYC).", "HSE06 relaxation in our DFT code, 20 runs (249 to 251 atoms): 16 to 64 s each on one H100.", "HSE06 single point with a search for lower states in our DFT code, 17 runs (249 to 251 atoms): 35 to 62 s each on one H100.", "HISS single point with a search for lower states in our DFT code, 6 runs (249 to 250 atoms): 638 to 3,236 s each on 32 vCPUs (AMD EPYC, Intel Xeon).", "TASK single point with a search for lower states in our DFT code, 6 runs (249 to 250 atoms): 159 to 881 s each on 16 vCPUs (AMD EPYC, Intel Xeon).", "HISS single point with a search for lower states in our DFT code, 7 runs (251 atoms): 48 to 116 s each on one H100.", "TASK single point with a search for lower states in our DFT code, 7 runs (251 atoms): 13 to 22 s each on one H100.", "r²SCAN displacements of hydrogen in our DFT code (251 atoms): 929 s on 16 vCPUs (Intel Xeon)."]}